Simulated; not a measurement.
{"formula": "NiSeO3·2H2O", "space_group": "P2_1/c", "property": "altermagnetism and spin splitting", "method": {"name": "r²SCAN+U (U = 2.4 eV on Ni)", "program": "dft", "known_error": "Its classing of a given order agreed with a second analysis for all 137 antiferromagnets in our tests, so it is as sure as the calculated order and structure."}, "notes": ["These values belong to the calculated collinear order, which may well not be the real one, and another order would have others.", "The remaining notes are on the crystal's structure and ground state.", "In our tests on oxides of divalent Mn or Ni, the gap in r²SCAN with a U was mostly too narrow, by up to 1.8 eV.", "r²SCAN+U can choose the wrong magnetic order, or give one to a crystal that really has none."], "caution": "The crystal's structure or ground state is in some doubt; see the notes after the results.", "values": {"is_altermagnet": false, "largest_spin_moment_within_a_sphere_μB": 1.71, "best_other_order_less_best_altermagnet_meV_per_magnetic_atom": -0.8}, "structure": {"cell": {"a": 6.449, "b": 8.712, "c": 9.097, "beta": 125.31}, "sites": [["Ni", "4e", 0.1679, 0.1374, 0.0193], ["H", "4e", 0.0799, 0.1317, 0.6423], ["H", "4e", 0.308, 0.0758, 0.6332], ["H", "4e", 0.3049, -0.0164, 0.2969], ["H", "4e", 0.43, 0.1481, 0.3742], ["Se", "4e", 0.2349, 0.6528, 0.3363], ["O", "4e", 0.0902, 0.6715, 0.7641], ["O", "4e", 0.1402, 0.5935, 0.4692], ["O", "4e", 0.1578, 0.1408, 0.5765], ["O", "4e", 0.4078, 0.0642, 0.292], ["O", "4e", 0.4591, 0.2009, 0.0009]], "relaxed_in": "r²SCAN+U (U = 2.4 eV on Ni)", "starting_structure": "a measured one from the Crystallography Open Database"}, "ground_state": {"method": "r²SCAN+U", "program": "dft", "energy_above_hull_meV_per_atom": 0, "magnetic_order": "antiferromagnetic"}, "notes_on_the_results": {"notes": ["In the calculated order, spins are opposed in all of the Ni–Ni pairs at 3.11 Å. The real crystal's pattern can be another.", "It isn't an altermagnet, since a translation takes one spin's atoms to the other's, which makes the two spins' bands the same at every k-point. Of the orders that were searched, the best altermagnet lies 0.8 meV per Ni higher. That compares the best order of each sort on the structure and k-points of the search's rougher runs, and so leaves out what each gains by relaxing.", "The remaining notes are on the crystal's structure and ground state.", "In rougher runs, whose k-points may differ, another magnetic order lies only 1.8 meV per Ni above the one that is given, and has a gap in r²SCAN+U that is about 0.4 eV narrower."]}}